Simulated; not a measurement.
{"series": "Ga in place of Zn at the dislocations of ZnTe", "what_changes": "the dislocation", "about": "These values are gathered from the members' own records, and the series may have further members that aren't given here. A pair of members is compared in the methods that have both. The methods disagree on it if two put it in opposite orders, each by more than any stated margin, and it's otherwise too close to tell if one is within that margin. Signs are counted likewise. A percentage is null where the mean size is within the margin. Agreement between methods doesn't show that they're right.", "quantities": [{"quantity": "the binding energy at the best place found, with the Fermi level at mid-gap unless a note says otherwise, in eV (positive for attraction)", "methods_and_checks": ["Plane-wave PAW DFT, on periodic arrays of dislocations 1 to 4 nm apart. r²SCAN relaxed the structures, and the other methods are single points. This kind of calculation missed its small check against measurements. In Si, r²SCAN binds neutral O 44% and neutral B 90% more strongly than measured, and neutral Au 53% more weakly, though measurements average over sites. A weaker check of sites, mostly against images of nitride alloys, passed with 9 of 10: in eight cases in GaN, AlN and diamond (four from one experiment) r²SCAN puts the solute on the observed side of the core, as its size alone would, and in GaN it picks the dislocation that gathers more Al, but not the one that gathers more Mg. Binding energies in other hosts, and the charge levels, are unchecked."], "members": [{"member": "30° Shockley partial (Te core)", "note": "Its charge is +1 at the core and +1 in the perfect crystal. Its record lists doubts."}, {"member": "30° Shockley partial (Zn core)", "note": "Its charge is −1 at the core and +1 in the perfect crystal. Its record lists doubts."}, {"member": "perfect screw dislocation (glide set)", "note": "Its charge is +1 at the core and +1 in the perfect crystal. Its record lists doubts.", "r²SCAN": 0.27, "HSE06": 0.27, "dielectric-dependent r²SCAN hybrid": 0.28}]}]}